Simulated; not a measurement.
{"formula": "Bi2O3", "space_group": "P31c", "property": "surface energy and band edges", "of": {"face": "(1 0 -1 1)", "terminations": ["Bi, with 2 O at 0.67 Å beneath it as cut", "Bi, with BiO at 0.46 Å beneath it as cut"]}, "method": {"name": "r²SCAN on a slab", "program": "dft"}, "notes": ["The slab's two sides differ, so its energy and stress are their means, and any pair of numbers is in the order of the terminations.", "The slab is bare and stoichiometric. A learned potential (PET-OMat) chose its cut.", "The values leave out spin–orbit coupling.", "The remaining notes are on the crystal's structure and ground state.", "With spin–orbit coupling a gap in r²SCAN is usually too narrow, so it needn't be nearer the real one than the gap without."], "caution": "Some of these results are doubtful; see the notes after them.", "structure": {"cell": {"a": 7.803, "c": 6.087}, "sites": [["Bi", "2b", "1/3", "2/3", 0], ["Bi", "6c", 0.1435, 0.3413, 0.4979], ["O", "6c", 0.0807, 0.4922, 0.8005], ["O", "6c", 0.116, 0.867, 0.1173]], "relaxed_in": "r²SCAN", "starting_structure": "a calculated one from the Materials Project", "slab": {"atoms": 100, "thickness_A": 22.6, "surface_cell": {"a": 7.8, "b": 9.9, "gamma": 66.8}}}, "values": {"mean_surface_energy_J_per_m2": null, "ionisation_energy_eV": null, "electron_affinity_eV": null}, "ground_state": {"method": "r²SCAN", "program": "dft", "energy_above_hull_meV_per_atom": 35, "magnetic_order": "none"}, "notes_on_the_results": {"notes": ["As cut, the slab has an electric field inside, from a polar cut or from charge that passes between its sides, and it wasn't relaxed. Another termination of this face needn't have one. Such a field tilts a slab's levels, and makes its energy depend on its thickness. So its figures are unreliable, and none is given as a value.", "The cut breaks 11.3 Bi–O (2.28 to 2.41 Å) bonds per nm², besides 1.4 Bi–O (2.91 Å) contacts, for the two new faces together.", "The remaining notes are on the crystal's structure and ground state.", "The crystal lies 35 meV per atom above another structure of this formula, a measured one (COD 1526458) in space group P2_1/c.", "Without spin–orbit coupling, a wide gap in r²SCAN of an oxide of Bi is typically within about 10% of the measured edge of absorption."], "on_the_method": {"known_error": "None applies, since it gives no value."}}, "run_times": {"this_property": ["The learned potential PET-OMat, first guess at the structure, which DFT may not use (20 atoms): 9 s on 4 vCPUs (Intel Xeon).", "The learned potential PET-OMat, screening and relaxations of candidate slabs, 5 runs (at most 128 atoms): from 1.9 min to 6.3 min (both of those: 1 face) on 16 vCPUs (AMD EPYC), summing to 21 min.", "r²SCAN relaxation in a fixed cell, 4 runs (9 k-points, cell with vacuum): from 22 s (40 atoms, 6 steps) to 56 s (60 atoms, 9 steps) on 16 vCPUs (AMD EPYC), summing to 2.8 min.", "r²SCAN single point, 18 runs: from 21 s (40 atoms, 12 k-points, cell with vacuum) to 9.1 min (120 atoms, 36 k-points, cell with vacuum) on 16 vCPUs (AMD EPYC), summing to 37 min.", "r²SCAN single point, 7 runs: from 14 s (20 atoms, 36 k-points) to 27 s (20 atoms, 48 k-points) on 4 vCPUs (AMD EPYC), summing to 2.6 min.", "r²SCAN single point with band energies, 2 runs (60 atoms, 12 k-points, bands at 20 k-points, cell with vacuum): 72 to 79 s each on 16 vCPUs (AMD EPYC).", "r²SCAN single point with band energies (20 atoms, 36 k-points, bands at 1 k-point): 13 s on 4 vCPUs (AMD EPYC).", "HSE06 single point with band energies (20 atoms, 36 k-points, bands at 1 k-point): 52 s on 16 vCPUs (AMD EPYC).", "HSE06 single point, 2 runs (40 atoms, 4 k-points, cell with vacuum): 42 to 49 s each on 16 vCPUs (AMD EPYC).", "Together these used 18 vCPU-hours.", "These runs were for 7 cuts of its faces together."]}}